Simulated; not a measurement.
{"formula": "Nb12AuAl3", "space_group": "Pmmm", "property": "orbital make-up of the electronic states", "method": {"name": "r²SCAN, with Löwdin's projections of the states", "program": "our DFT code", "known_error": "In our tests on 61 crystals, our DFT code and VASP agreed within 0.05 eV on a centre and 1 point on a share nine times in ten, but another choice of orbitals often changes a share by 10 to 60% of itself, and typically moves a centre by 0.1 eV, or by 0.3 for an early metal's d and 0.7 for a metal's p."}, "notes": ["Our DFT code projects the states on free atoms' orbitals, made orthogonal by Löwdin's method, and our own script averages over energy, so counts and shares are approximate.", "A shell's centre is the mean energy of the middle 80% of its filled states, over all its element's atoms, and its marks are the means around their 10% and 90% points. Its count includes its share of the bonds, so a formally empty shell has one too.", "Energies are from the Fermi level, and states are counted down to −12 eV, or −17 for Nb 4d and Al 3p. A shell may have gaps between its marks, so its centre is a mean and needn't be a level. Weight in a distant band can pull a mark far out, and the centre too.", "Densities of states are of both spins, and are converged to about 5%, except beside narrow peaks and in dips. Those at the Fermi level are averaged over about 0.1 eV, so beside a steep edge they take in its tail.", "The rest of the states lies in shells that aren't named, such as most elements' outer s, or in no orbital, as between the atoms. Most metals' empty p shells aren't projected on, so their neighbours' counts and shares take in part of that weight.", "These states are calculated without spin–orbit coupling, which would split Au 5d."], "structure": {"cell": {"a": 5.183, "b": 5.207, "c": 10.374}, "sites": [["Nb", "2m", 0, 0.251, 0], ["Nb", "2n", 0, 0.2455, 0.5], ["Nb", "2s", 0.5, 0, 0.1224], ["Nb", "2s", 0.5, 0, 0.3713], ["Nb", "4x", 0.2463, 0.5, 0.2514], ["Au", "1f", 0.5, 0.5, 0], ["Al", "1h", 0.5, 0.5, 0.5], ["Al", "2q", 0, 0, 0.2509]], "relaxed_in": "r²SCAN", "starting_structure": "a calculated one from the Alexandria database"}, "values": {"filled_shells": {"Nb 4d": {"electrons_per_atom": 4.3, "centre_eV": -1.89, "lower_mark_eV": -4.3, "upper_mark_eV": -0.3}, "Au 5d": {"electrons_per_atom": 9.3, "centre_eV": -5.86, "lower_mark_eV": -6.1, "upper_mark_eV": -4.4}, "Al 3p": {"electrons_per_atom": 2.2, "centre_eV": -2.54, "lower_mark_eV": -4.2, "upper_mark_eV": -0.8}}, "states_at_the_fermi_level_per_eV_per_atom": 1.37, "mean_states_per_eV_per_atom_in_ranges_from_the_fermi_level": {"−1.5 to 0 eV": 0.96, "−0.3 to 0 eV": 1.09, "0 to 0.3 eV": 1.32, "0 to 1.5 eV": 0.65}, "shares_at_the_fermi_level_percent": {"Nb 4d": 84, "Al 3p": 5, "Au 5d": 2, "the rest": 10}, "states_at_the_fermi_level_per_eV_per_atom_of_its_element": {"Nb 4d": 1.53, "Au 5d": 0.36, "Al 3p": 0.38}}, "ground_state": {"method": "r²SCAN", "program": "our DFT code", "energy_above_hull_meV_per_atom": 23, "magnetic_order": "none"}, "notes_on_the_results": {"notes": ["Within 1.5 eV of the Fermi level the density of states, per eV and atom and averaged over about 0.1 eV, is highest (1.41) at +0.05 eV. It stays above half of that from −0.62 to +0.42 eV. Within 1.5 eV of the Fermi level it is lowest (0.37) at −0.75 eV."]}, "run_times": {"this_property": ["Our DFT code, r²SCAN single point with density of states (16 atoms, 196 k-points, 1,183-point k-mesh for the density of states): 47 s on 16 vCPUs (AMD EPYC)."]}}